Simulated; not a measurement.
{"formula": "Cs3RbTl2H6", "space_group": "P-3m1", "property": "band gap", "method": {"name": "HSE06, without phonons or spin–orbit coupling, but for the values that name the coupling", "program": "dft", "known_error": "In our tests on 150 semiconductors to which it gave 1 to 4 eV, HSE06 missed the measured gap by 0.3 eV on average, and was up to about 1 eV too narrow in ionic ones."}, "notes": ["The change that spin–orbit coupling makes to the gap is from HSE06 made self-consistent with it."], "structure": {"cell": {"a": 6.546, "c": 8.206}, "sites": [["Cs", "1a", 0, 0, 0], ["Cs", "2d", "1/3", "2/3", 0.3324], ["Rb", "1b", 0, 0, 0.5], ["Tl", "2d", "1/3", "2/3", 0.8486], ["H", "6i", 0.1915, 0.8085, 0.7011]], "relaxed_in": "r²SCAN+rVV10", "starting_structure": "a calculated one from the Alexandria database"}, "values": {"band_gap_eV": 2.07, "gap_type": "indirect", "valence_top_at": "Γ", "conduction_bottom_at": "K", "least_direct_gap_eV": 2.51, "least_direct_gap_at": "Γ", "band_gap_with_spin_orbit_eV": 2.05, "least_direct_gap_with_spin_orbit_eV": 2.32}, "ground_state": {"method": "r²SCAN+rVV10", "program": "dft", "energy_above_hull_meV_per_atom": 0, "band_gap_eV": 1.8, "band_gap_with_spin_orbit_eV": 1.77, "magnetic_order": "none"}, "run_times": {"this_property": ["HSE06 single point, 2 runs (12 atoms): 8 s (18 k-points) and 10 s (36 k-points) on 16 vCPUs (Intel Xeon).", "HSE06+SOC single point (12 atoms, 18 k-points): 40 s on 16 vCPUs (Intel Xeon).", "Together these used 15 vCPU-minutes."]}}